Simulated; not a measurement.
{"formula": "Sr2YMoO6", "space_group": "P2_1/c", "property": "Bader charges", "method": {"name": "r²SCAN+U (U = 2.7 eV on Mo), with Bader's analysis of the density", "program": "our DFT code", "known_error": "In our tests on over 100 crystals, our DFT code's and VASP's mean charges of an element differed by 0.01 e in the median, and by about 0.3 e at most, in perchlorates, where our DFT code's match a calculation with all the electrons."}, "notes": ["A Bader charge is not an oxidation state: in a salt it's usually smaller, and in an alloy it also counts how the atoms share the space.", "Our own script averages the atoms' charges, and gives any maximum of the density on a bond between two like atoms of a non-metal or metalloid to those atoms.", "The remaining notes are on the crystal's structure and ground state.", "The gap in r²SCAN+U may be too narrow, but a U on Mo or W can also open a gap in a crystal that is really a metal.", "r²SCAN+U can choose the wrong magnetic order, or give one to a crystal that really has none.", "A U can give moments to a compound with one d electron that really has none, as it does the metal SrVO₃, and VO₂, whose ions really pair."], "structure": {"cell": {"a": 5.769, "b": 5.834, "c": 10.036, "beta": 124.49}, "sites": [["Sr", "4e", 0.2569, 0.0378, 0.7522], ["Y", "2a", 0, 0, 0], ["Mo", "2d", 0.5, 0, 0.5], ["O", "4e", 0.1888, 0.021, 0.2637], ["O", "4e", 0.2647, 0.6875, 0.035], ["O", "4e", 0.3481, 0.219, 0.0414]], "relaxed_in": "r²SCAN+U (U = 2.7 eV on Mo)", "starting_structure": "a calculated one from the Alexandria database"}, "values": {"mean_charges_e": {"Sr": 1.62, "Y": 2.19, "Mo": 2.67, "O": -1.35}, "mean_basin_volumes_Å3": {"Sr": 16.5, "Y": 12.0, "Mo": 9.2, "O": 14.2}}, "ground_state": {"method": "r²SCAN+U", "program": "our DFT code", "energy_above_hull_meV_per_atom": 0, "magnetic_order": "ferromagnetic"}, "run_times": {"this_property": ["Our DFT code, r²SCAN+U single point with Bader charges (20 atoms, 192 k-points, spin-polarised): 76 s on 16 vCPUs (AMD EPYC)."]}}